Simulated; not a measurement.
{"formula": "CaMgSe2", "space_group": "R-3m", "property": "point defect", "of": {"defect": "F on Se's site"}, "method": {"name": "HSE06 supercell at one k-point, with the atoms held where r²SCAN left them after a search in PBEsol, and corrected for its size", "program": "VASP 6.6.1, with our DFT code for the band gap and the permittivities, and pydefect 0.10.1 for the correction"}, "notes": ["Charges from +1 to −1 were calculated, in a supercell of 48 atoms whose images lie 10.7 Å apart. There, at one mean-value k-point, away from Γ, VASP relaxed twelve defect structures with PBEsol, and then, with r²SCAN, the best at each charge that the defect held. A relaxation stops, often at its first step in the second functional, once it is predicted to gain under 4 meV more in the first or 8 meV in the second, and that gain is counted. One that runs out of steps may have up to 50 meV left. The size correction (after Kumagai and Oba) uses a static permittivity of 13.6 to 13.7 by axis.", "Only the nearest neighbours are listed, so longer bonds may be left out.", "The remaining notes are on the crystal's structure and ground state.", "The gap in r²SCAN is typically 20 to 30% too narrow, by our tests."], "caution": "Some of these results are doubtful; see the notes after them.", "values": {"host_band_gap_eV": 3.37, "stable_charges": [1, -1], "further_charges_may_be_stable": true, "transition_levels": [{"charges": "+1/-1", "above_valence_band_eV": 3.07, "below_conduction_band_eV": 0.29}]}, "structure": {"cell": {"a": 4.034, "c": 19.771}, "sites": [["Ca", "3a", 0, 0, 0], ["Mg", "3b", 0, 0, 0.5], ["Se", "6c", 0, 0, 0.2433]], "relaxed_in": "r²SCAN", "starting_structure": "a calculated one from the Alexandria database"}, "ground_state": {"method": "r²SCAN", "program": "our DFT code", "energy_above_hull_meV_per_atom": 27, "magnetic_order": "none"}, "notes_on_the_results": {"notes": ["VASP then ran HSE06 on three of the defect's structures and on the perfect cell, with the atoms held. Those are the states that were stable in r²SCAN or might become so, and the hybrid hasn't tested any other charge. The valence-band top is the perfect cell's highest level, moved by r²SCAN's step from its k-point to the true top, and the gap of 3.4 eV is HSE06's by our DFT code.", "As the Fermi level rises through the gap, the defect's charge goes from +1 to −1. (+1/−1) lies 3.07 eV above the valence-band top and 0.29 eV below the conduction-band bottom. It takes more than one electron at once, but there the charge 0 lies 0.02 eV higher, so near that a negative U isn't shown.", "Counting from the valence-band top, the study from r²SCAN's energies, in the same gap, has (+1/0) at 3.09 eV; (0/−1) at 3.12 eV.", "At a charge of +1, it has 3 Ca at 2.32 Å, where Se had 3 Mg at 2.78 Å and 3 Ca at 2.93 Å (of which 3 Mg are now 3.75 Å away), and lies 1.0 Å off the site. At a charge of −1, it has 3 Ca at 2.23 Å, where Se had 3 Mg at 2.78 Å and 3 Ca at 2.93 Å (of which 3 Mg are now 3.52 to 3.62 Å away), and lies 1.5 Å off the site.", "HSE06 often makes so wide a gap too narrow, by a few tenths of an eV or, in the widest, by over 2 eV, so levels may lie further from one edge or both than is given, and one just inside the true gap may be missed."], "on_the_method": {"known_error": "Twenty donors' levels were 0.13 eV from measured ones on average, but the eight deeper than 0.1 eV were 0.3 off and the worst 1.2."}}, "run_times": {"this_property": ["Our DFT code, r²SCAN single point (4 atoms, 108 k-points): 3 s on 4 vCPUs (Intel Xeon).", "Our DFT code, HSE06 single point (4 atoms, 108 k-points): 6 s on 16 vCPUs (Intel Xeon).", "Our DFT code, r²SCAN single point with band energies (4 atoms, 196 k-points, bands at 4 k-points): 4 s on 4 vCPUs (Intel Xeon).", "Our DFT code, r²SCAN DFPT Γ-point phonons, permittivity and Born charges with their ground state (4 atoms, 108 k-points, further k-points of its own for the field's response): 26 s on 4 vCPUs (AMD EPYC).", "pydefect, finite-size charge corrections, 13 runs: 1 to 4 s each on 4 vCPUs (AMD EPYC), summing to 29 s.", "Its runs, timed or not, include those on the perfect crystal, and the semilocal search for the defect's structures."]}}